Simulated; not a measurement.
{"formula": "InNbO4", "space_group": "Cmcm", "property": "band gap under pressure", "method": {"name": "r²SCAN, from cells of slightly less and more volume with the shape and atoms relaxed, at 0 K", "program": "dft", "known_error": "In our tests of r²SCAN on nine mostly stiff crystals without moments, the gap's dE/d ln V was on average 1.0 eV from the measured one and its dE/dP 7 meV per GPa, though a soft crystal's error per GPa can be many times that."}, "notes": ["The remaining notes are on the crystal's structure and ground state.", "In a wide-gap oxide of Ti, V, Nb, Ta, Mo or W, the gap in r²SCAN is typically 0 to 15% below the measured edge of absorption, by our tests."], "caution": "The crystal's structure or ground state is in some doubt; see the notes after the results.", "values": {"gap_slope_with_pressure_meV_per_GPa": 37.8, "gap_slope_with_log_volume_eV": -2.62, "least_direct_gap_slope_with_log_volume_eV": -4.48, "hydrostatic_bulk_modulus_GPa": 69.3}, "measured": ["Measured on InNbO4 (wolframite, P2/c): bulk modulus 179 GPa.", "Measured on InNbO4 (P2/c): bulk modulus 179 GPa (powder, synchrotron X-ray diffraction under pressure)."], "structure": {"cell": {"a": 6.006, "b": 8.875, "c": 6.652}, "sites": [["In", "4a", 0, 0, 0], ["Nb", "4c", 0, 0.3565, 0.25], ["O", "8f", 0, 0.2372, 0.0313], ["O", "8g", 0.2374, 0.978, 0.25]], "relaxed_in": "r²SCAN", "starting_structure": "a calculated one from the Alexandria database"}, "ground_state": {"method": "r²SCAN", "program": "dft", "energy_above_hull_meV_per_atom": 137, "band_gap_eV": 3.9, "magnetic_order": "none"}, "notes_on_the_results": {"notes": ["With 2% less and more volume (steps of 0.02 in ln V), and the shape and atoms relaxed, the pressure changes by +1.40 and −1.37 GPa, which is a bulk modulus of 69.3 GPa. Each 1% of volume changes a by 0.03%, b by 0.64% and c by 0.33%.", "The r²SCAN gap changes by +54 meV when squeezed and by −51 meV when stretched, so dE/d ln V is −2.62 eV and dE/dP is 37.8 meV per GPa.", "The least direct gap changes by +87 meV when squeezed and by −92 meV when stretched, so its dE/d ln V is −4.48 eV and its dE/dP is 64.6 meV per GPa.", "The remaining notes are on the crystal's structure and ground state.", "The crystal lies 137 meV per atom above another structure of this formula, a measured one (COD 1524100) in space group P2/c."]}, "run_times": {"this_property": ["r²SCAN relaxation in a fixed cell, 8 runs (12 atoms, 216 k-points): from 6 s (3 steps) to 15 s (4 steps) on 16 vCPUs, summing to 81 s.", "r²SCAN single point with band energies, 3 runs (12 atoms, bands at 32 k-points): from 10 s (48 k-points) to 11 s (60 k-points) on 4 vCPUs (Intel Xeon), summing to 31 s.", "Together these used 24 vCPU-minutes."]}}